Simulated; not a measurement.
{"formula": "Ni3AlO6", "space_group": "P-3m1", "property": "orbital make-up of the electronic states", "method": {"name": "r²SCAN+U (U = 2.4 eV on Ni), with Löwdin's projections of the states", "program": "our DFT code", "known_error": "In our tests on eleven compounds of Cr to Ni, VASP's U, which acts on other orbitals than our DFT code's, gave the d states 1 to 9 points more of the valence edge, in one made the lowest empty state another band's, and moved the d states' centre up by up to 0.4 eV and the anion's p down by up to 0.6 in the five where those were compared, while another choice of orbitals often changes a share by 10 to 60% of itself."}, "notes": ["Our DFT code projects the states on free atoms' orbitals, made orthogonal by Löwdin's method, and our own script averages over energy, so counts and shares are approximate.", "A shell's centre is the mean energy of the middle 80% of its filled states, over all its element's atoms, and its marks are the means around their 10% and 90% points. Its count includes its share of the bonds, so a formally empty shell has one too.", "What a shell has below the lowest energy that is counted, as in the 2s bands of N, O and F, is left out, so its count can be short.", "Energies are from the Fermi level, and states are counted down to −12 eV. A shell may have gaps between its marks, so its centre is a mean and needn't be a level. Weight in a distant band can pull a mark far out, and the centre too.", "The U lowers the filled states of the shell that it acts on and raises the empty ones, so these figures depend on its size.", "Densities of states are of both spins, and are converged to about 5%, except beside narrow peaks and in dips. Those at the Fermi level are averaged over about 0.1 eV, so beside a steep edge they take in its tail.", "The rest of the states lies in shells that aren't named, such as most elements' outer s, or in no orbital, as between the atoms. Most metals' empty p shells aren't projected on, so their neighbours' counts and shares take in part of that weight.", "The remaining notes are on the crystal's structure and ground state.", "r²SCAN+U can choose the wrong magnetic order, or give one to a crystal that really has none."], "caution": "The crystal's structure or ground state is in some doubt; see the notes after the results.", "values": {"filled_shells": {"Ni 3d": {"electrons_per_atom": 8.1, "centre_eV": -3.86, "lower_mark_eV": -6.4, "upper_mark_eV": -1.8}, "Al 3p": {"electrons_per_atom": 0.6, "centre_eV": -4.85, "lower_mark_eV": -7.0, "upper_mark_eV": -1.9}, "O 2p": {"electrons_per_atom": 5.0, "centre_eV": -4.01, "lower_mark_eV": -6.7, "upper_mark_eV": -1.5}}, "states_at_the_fermi_level_per_eV_per_atom": 0.19, "mean_states_per_eV_per_atom_in_ranges_from_the_fermi_level": {"−1.5 to 0 eV": 0.25, "−0.3 to 0 eV": 0.16, "0 to 0.3 eV": 0.31, "0 to 1.5 eV": 0.2}, "shares_at_the_fermi_level_percent": {"O 2p": 64, "Ni 3d": 32, "Al 3p": 1, "the rest": 3}, "states_at_the_fermi_level_per_eV_per_atom_of_its_element": {"Ni 3d": 0.2, "Al 3p": 0.02, "O 2p": 0.2}}, "structure": {"cell": {"a": 5.686, "c": 14.121}, "sites": [["Ni", "1a", 0, 0, 0], ["Ni", "2d", "1/3", "2/3", 0.3283], ["Ni", "3f", 0.5, 0, 0.5], ["Ni", "6i", 0.1695, 0.8305, 0.1654], ["Al", "2c", 0, 0, 0.3698], ["Al", "2d", "1/3", "2/3", 0.9474], ["O", "2c", 0, 0, 0.247], ["O", "2d", "1/3", "2/3", 0.0719], ["O", "2d", "1/3", "2/3", 0.5599], ["O", "6i", 0.1599, 0.8401, 0.9076], ["O", "6i", 0.173, 0.827, 0.4132], ["O", "6i", 0.4786, 0.5214, 0.2394]], "relaxed_in": "r²SCAN+U (U = 2.4 eV on Ni)", "starting_structure": "a calculated one from the Materials Project"}, "ground_state": {"method": "r²SCAN+U", "program": "our DFT code", "energy_above_hull_meV_per_atom": 82, "magnetic_order": "ferromagnetic"}, "notes_on_the_results": {"notes": ["Within 1.5 eV of the Fermi level the density of states, per eV and atom and averaged over about 0.1 eV, is highest (0.62) at the lower end of that range. Within 1.5 eV of the Fermi level it is lowest (0.000) at the upper end of that range.", "The remaining notes are on the crystal's structure and ground state.", "The Ni ions lie on a symmetry axis and, by a rough count from the net moment, may have their d level partly filled, and no run started from a Jahn–Teller distortion that alternates from ion to ion. So r²SCAN+U could have missed a gap that needs such a distortion, or an order of the orbitals or charges.", "The electrons with a U may settle in several states, and this is the lowest that a search found in this cell.", "The crystal comes out as a metal with its U, which suits insulators: a U favours moments, and an order of charges or orbitals that would open a gap can be missed."]}, "run_times": {"this_property": ["Our DFT code, r²SCAN+U single point with density of states (40 atoms, 147 k-points, 845-point k-mesh for the density of states, spin-polarised): 3.4 min on 16 vCPUs (AMD EPYC)."]}}